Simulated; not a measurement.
{"formula": "Rb2NaUBr6", "space_group": "P2_1/c", "property": "magnetic ground state among collinear orders", "method": {"name": "r²SCAN+U (U = 1 eV on uranium)", "program": "dft", "known_error": "On oxides and halides of Ce and uranium we have tested it on only two measured magnets, which are too few to give its error."}, "notes": ["The moments are spins alone, and a site's is that within a sphere whose radius is about 0.4 of its atom's shortest bond.", "The values with spin–orbit coupling rest on a further run, with no atom moved and the spins started along c. All the others leave it out. A small change in an actinide's spin doesn't show that the coupling matters little.", "The moments on uranium are the spins alone, without the orbital moment, which opposes the spin and is usually as large or larger. The real moments on uranium, and their order, may be quite different, or they may vanish.", "In our tests on UO₂, CeO₂ and CeF₃, the gap in r²SCAN+U was about 1 to 3 eV too narrow (against the measured gaps in Chen and Kaltsoyannis, J. Phys. Chem. C 126, 11426, 2022; Lukens et al., Chemical Science, 2023; and Itoh et al., Journal of Luminescence, 2009).", "With spin–orbit coupling a gap in r²SCAN+U is usually too narrow, so it needn't be nearer the real one than the gap without."], "caution": "Some of these results are doubtful; see the notes after them.", "values": {"magnetic_order": "ferromagnetic", "kind_of_order_is_decided_in_this_method": false, "net_moment_μB_per_formula_unit": 3.0, "magnetisation_T": 0.096, "site_moments_μB": {"U": 2.78}, "with_spin_orbit": {"sizes_of_spin_moments_μB": {"U": 2.68}, "net_spin_moment_μB_per_formula_unit": 2.9}, "without_it_on_the_same_k_points": {"sizes_of_spin_moments_μB": {"U": 2.78}, "net_spin_moment_μB_per_formula_unit": 3.0}, "list_of_orders": [{"order": "parallel spins", "energy_meV_per_magnetic_atom": 0}, {"order": "spins opposed in none of the U–U pairs at 7.83 Å and half at 7.98 Å", "energy_meV_per_magnetic_atom": 0.1}, {"order": "spins opposed in all of the U–U pairs at 7.83 Å and all at 7.98 Å", "energy_meV_per_magnetic_atom": 0.1}, {"order": "spins opposed in all of the U–U pairs at 7.83 Å and half at 7.98 Å", "energy_meV_per_magnetic_atom": 0.1}]}, "structure": {"cell": {"a": 7.832, "b": 8.245, "c": 13.675, "beta": 124.31}, "sites": [["Rb", "4e", 0.2249, 0.0723, 0.7487], ["Na", "2a", 0, 0, 0], ["U", "2d", 0.5, 0, 0.5], ["Br", "4e", 0.1506, 0.1963, 0.4533], ["Br", "4e", 0.261, 0.7031, 0.4536], ["Br", "4e", 0.3425, 0.0209, 0.25]], "relaxed_in": "r²SCAN+U (U = 1 eV on uranium)", "starting_structure": "a calculated one from the Alexandria database"}, "ground_state": {"method": "r²SCAN+U", "program": "dft", "energy_above_hull_meV_per_atom": 15}, "notes_on_the_results": {"notes": ["By their coarse meshes of k-points, the list's energies can be several meV off.", "The magnetic order is undecided, since the lowest states are too close to rank with confidence. One of them has opposed spins and no net moment, and the values are for another. The spins lie 7.8 Å or more apart and hardly couple, so they would be paramagnetic at all but the lowest temperatures.", "This is the lowest state found from seven collinear starts. The list's distances and energies, per U, are from rougher runs with fewer k-points, on the structure relaxed from parallel spins. An order that turns over less often, as with two layers up and two down, or unevenly, as with one spin in four, lies closer to parallel spins, at 0.0 meV per U with the full k-points, but isn't counted as the best other state. The list leaves out further states, from +0.1 up.", "The electrons with a U may settle in several states, and this is the lowest that a search found in this cell."]}}